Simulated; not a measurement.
{"material": "amorphous SiO₂/largely crystalline HfO₂ with an oxide layer of 75% Sn and 25% Tm", "family": "dipole layers between amorphous silica and largely crystalline hafnia", "design": {"dopant": "Sn", "codopant": "Tm", "share": 25}, "added_cations_1e14_per_cm2": {"Sn": 5.44, "Tm": 1.81}, "method": "Learned potentials made this structure. NEP89 quenched the two films, and PET-MAD relaxed them, and then, with every mass set to 25 u, melted the middle of the stack at 5000 K, held it at 3200 K for 4.5 ps, cooled it to 1400 K in 9 ps and then to 100 K, and relaxed it. r²SCAN in our DFT code at 500 eV (PAW, Γ point, dipole correction) then relaxed it for up to 12 steps, towards 0.12 eV/Å. Atoms tagged 0 stayed where the potentials put them, and those tagged 2 moved as one body. The undoped stacks' and crystalline oxides' values were calculated beforehand in our DFT code, with the same PAW files. A threshold shift is the vacuum step of a blank, which is the same stack with a layer of HfO₂, less this stack's. The learned potential is poor for open 4f shells, so it melted Lu in place of Tm, and only the DFT relaxation tells the two apart. There Tm is trivalent, with its 4f electrons held in the core, so their levels are left out of the gap.", "check_against_measurements": "This method missed its check: for six elements, differences between mean shifts were 0.32 V off, where 0.25 was allowed and predicting no change gives 0.44. That supports a large change's direction, and not its size. The other quantities are unchecked. No measured shift was compared for Sn. No measured shift was compared for Tm.", "limits": "There is no silicon channel, gate metal or fixed charge, and the layer was put at the interface by hand. The potentials have no explicit long-range electrostatics. PET-MAD's energies favour large dipoles more than r²SCAN's do, so it probably exaggerates differences between layers. The slab's free faces can set its gap. The melt's height is fixed by an assumed volume for each oxide, which the added thickness mostly repeats.", "note": "This is one small glass. Its step scatters from glass to glass by 0.6 to 1.2 V, depending on the layer, so only the mean of many is a prediction. A state's shares are as our DFT code divides it among the atoms, and another division would give other shares.", "caution": "Some of these results are doubtful; see the notes after them.", "zero_of_the_shifts": "The blank only adds HfO₂ to HfO₂, which should shift nothing, yet its vacuum step lies 0.26 ± 0.05 V from that of the stack with no layer, for an unknown cause. So the zero of these shifts is unsure by about that much, and those from the blank were mostly more negative than the measured ones. This layer's mean shift is negative from the blank and positive from the stack with no layer, so the calculation doesn't show which way it moves a threshold.", "threshold_shift_of_all_cells_V": {"mean": -0.07, "standard_error": 0.075, "cells": 117, "mean_from_the_stack_with_no_layer": 0.19}, "left_out_of_the_mean_because": "the gap was under 0.2 eV", "r2SCAN": {"vacuum_step_hafnia_less_silica_eV": -0.078, "slab_gap_eV": 0.083, "highest_filled_state_shares": {"O": 0.96, "Si": 0.0, "Hf": 0.02, "Sn": 0.02, "Tm": 0.0}, "lowest_empty_state_shares": {"O": 0.96, "Si": 0.0, "Hf": 0.04, "Sn": 0.0, "Tm": 0.0}, "threshold_shift_V": -1.515, "largest_force_left_eV_per_angstrom": 0.116, "dopants": {"Sn": {"effective_coordination_number": 4.41, "oxygen_bond_angstrom": 2.025, "share_of_its_oxygens_on_Si": 0.17, "share_of_its_oxygens_on_Hf": 0.65}, "Tm": {"effective_coordination_number": 4.79, "oxygen_bond_angstrom": 2.176, "share_of_its_oxygens_on_Si": 0.3, "share_of_its_oxygens_on_Hf": 0.6}}, "Si_O_Si_bridges": 45, "oxygens_on_one_Si": 6, "O_O_bonds": 0}, "structure_from_the_learned_potentials": {"cell_angstrom": [10.5, 10.5, 29.0], "elements": "O O O Si O O Si O O Si Si Si O O Si Si O Si O Si O Si Si Si O O Si O Si O O O Si Si O O Si O O Si O O Si O O O O O O O O O O Si O Si Si O O Si O O O O O O O O Si O O O O O O O Hf Hf Hf Hf Hf Hf O Hf O Hf O O O O Hf O Hf O O O Hf O O Hf O O O O O O Hf Hf O O O O Hf Hf O O O O O O O O O O Hf O O O O O Hf Hf Hf Hf O Hf O Hf O O O O O Hf O Sn O O O Sn O Sn O O Tm O O O Sn O Sn O Sn O Tm O O", "tags": "10010000100000111011110111110010001010000100001011110011000110000111010121122221211111121222112222112211111121212121211121222121221122221212122111111111111111111111111", "positions_angstrom": [[1.071, 1.692, 18.053], [1.394, 6.51, 7.303], [8.62, 4.161, 5.046], [0.568, 6.668, 11.012], [8.257, 10.079, 8.586], [5.277, 7.773, 5.518], [3.845, 8.242, 6.086], [9.301, 0.424, 6.484], [5.112, 8.306, 10.024], [4.896, 7.31, 8.796], [1.675, 0.043, 8.671], [8.517, 4.153, 8.174], [9.757, 8.275, 7.217], [2.667, 0.768, 7.634], [8.394, 10.129, 10.211], [7.043, 2.366, 10.911], [5.741, 2.482, 11.858], [6.628, 7.547, 6.372], [4.311, 5.915, 9.455], [3.685, 0.062, 13.145], [4.055, 2.129, 9.823], [7.66, 7.803, 12.15], [4.367, 3.67, 6.089], [4.779, 8.232, 11.632], [9.893, 10.485, 10.606], [7.61, 6.225, 11.662], [8.515, 5.031, 11.095], [0.767, 7.761, 12.122], [2.022, 5.938, 5.921], [6.277, 7.185, 7.938], [8.052, 8.691, 10.833], [3.202, 4.806, 5.954], [3.911, 0.792, 6.624], [8.727, 9.536, 7.135], [6.508, 2.746, 9.386], [3.847, 7.892, 7.69], [0.593, 0.904, 11.183], [3.892, 2.138, 5.666], [4.679, 3.568, 7.678], [0.535, 7.675, 8.024], [0.061, 2.708, 6.215], [8.107, 3.481, 11.45], [7.195, 4.681, 5.716], [7.486, 8.92, 6.304], [1.434, 8.998, 8.268], [0.747, 5.16, 5.204], [8.015, 1.009, 13.363], [3.81, 9.864, 5.843], [0.123, 7.149, 9.5], [7.46, 0.832, 10.729], [6.126, 8.19, 12.49], [5.137, 0.157, 13.769], [7.202, 4.192, 7.254], [10.064, 4.243, 5.865], [8.093, 2.268, 15.64], [3.572, 5.645, 10.9], [5.148, 2.332, 8.606], [7.341, 6.294, 5.655], [0.371, 0.977, 8.47], [4.186, 2.524, 11.436], [1.865, 0.268, 10.279], [2.702, 7.331, 5.331], [9.688, 4.899, 7.317], [8.979, 2.593, 8.29], [5.714, 4.137, 5.238], [1.946, 5.742, 10.669], [3.689, 4.101, 11.402], [8.336, 5.02, 9.478], [9.943, 1.676, 7.339], [4.027, 6.79, 11.914], [5.21, 1.019, 7.62], [3.845, 9.478, 11.906], [10.041, 0.806, 23.954], [3.083, 4.651, 16.614], [10.145, 9.608, 20.362], [1.292, 3.2, 21.938], [3.044, 4.617, 22.419], [1.292, 1.954, 23.526], [8.298, 7.199, 23.529], [10.001, 5.813, 18.672], [6.544, 4.618, 22.419], [8.367, 3.014, 19.84], [3.076, 4.395, 20.295], [8.556, 8.479, 19.748], [1.165, 4.3, 18.403], [2.954, 0.734, 18.097], [1.553, 9.62, 18.007], [8.303, 8.448, 21.947], [6.541, 9.253, 20.097], [1.294, 5.727, 22.139], [10.045, 9.863, 22.432], [1.295, 8.449, 21.946], [1.105, 2.83, 19.816], [7.09, 7.43, 16.39], [10.048, 8.495, 23.908], [3.043, 8.497, 23.902], [8.293, 1.952, 23.524], [3.041, 3.25, 23.894], [10.238, 8.411, 15.59], [3.013, 5.621, 18.674], [10.042, 3.248, 23.899], [4.792, 0.479, 22.135], [2.99, 7.169, 20.087], [4.631, 9.934, 18.331], [7.859, 6.554, 19.071], [0.389, 0.726, 12.79], [4.662, 3.392, 16.546], [8.64, 7.132, 15.276], [4.795, 5.731, 22.131], [3.09, 1.92, 16.448], [6.541, 3.248, 23.89], [1.351, 6.726, 18.328], [3.041, 9.865, 22.428], [4.53, 8.517, 19.805], [3.048, 6.054, 23.947], [4.862, 4.5, 18.431], [8.295, 0.475, 22.14], [10.0, 4.409, 20.321], [6.598, 4.197, 20.369], [3.073, 1.914, 19.716], [3.043, 0.809, 23.95], [10.111, 7.05, 20.325], [1.291, 0.477, 22.141], [4.79, 3.205, 21.936], [6.543, 9.866, 22.428], [10.477, 0.368, 15.454], [6.545, 6.055, 23.946], [8.321, 5.375, 14.418], [8.299, 3.2, 21.938], [8.296, 5.728, 22.135], [10.21, 9.771, 17.17], [4.969, 3.052, 19.798], [4.792, 1.955, 23.52], [4.796, 7.201, 23.526], [10.044, 6.053, 23.952], [10.045, 4.614, 22.424], [8.429, 10.122, 18.282], [1.295, 7.2, 23.53], [6.529, 4.572, 16.572], [6.546, 8.497, 23.899], [2.936, 9.678, 20.307], [4.794, 8.453, 21.943], [6.541, 0.808, 23.948], [1.207, 8.286, 19.735], [6.759, 1.696, 19.693], [6.489, 0.311, 18.197], [2.51, 9.994, 14.051], [10.401, 3.352, 15.062], [9.825, 8.072, 18.168], [1.41, 3.668, 9.588], [0.577, 2.509, 10.94], [6.416, 6.158, 17.767], [10.077, 5.391, 11.365], [9.553, 5.825, 16.642], [1.428, 3.224, 16.562], [8.805, 3.868, 18.071], [3.334, 1.54, 12.368], [9.921, 1.854, 20.109], [6.498, 1.224, 14.693], [5.363, 2.823, 14.832], [9.61, 1.692, 14.304], [5.064, 1.966, 17.962], [8.503, 4.17, 16.008], [8.621, 8.082, 13.396], [0.604, 9.237, 13.792], [4.741, 7.032, 18.365], [6.61, 0.056, 16.259]]}, "structure_after_r2SCAN": {"cell_angstrom": [10.5, 10.5, 29.0], "elements": "O O O Si O O Si O O Si Si Si O O Si Si O Si O Si O Si Si Si O O Si O Si O O O Si Si O O Si O O Si O O Si O O O O O O O O O O Si O Si Si O O Si O O O O O O O O Si O O O O O O O Hf Hf Hf Hf Hf Hf O Hf O Hf O O O O Hf O Hf O O O Hf O O Hf O O O O O O Hf Hf O O O O Hf Hf O O O O O O O O O O Hf O O O O O Hf Hf Hf Hf O Hf O Hf O O O O O Hf O Sn O O O Sn O Sn O O Tm O O O Sn O Sn O Sn O Tm O O", "tags": "10010000100000111011110111110010001010000100001011110011000110000111010121122221211111121222112222112211111121212121211121222121221122221212122111111111111111111111111", "positions_angstrom": [[1.494, 1.548, 17.938], [1.394, 6.51, 7.303], [8.62, 4.161, 5.046], [0.613, 6.594, 10.962], [8.257, 10.079, 8.586], [5.277, 7.773, 5.518], [3.845, 8.242, 6.086], [9.301, 0.424, 6.484], [5.144, 8.295, 10.024], [4.896, 7.31, 8.796], [1.675, 0.043, 8.671], [8.517, 4.153, 8.174], [9.757, 8.275, 7.217], [2.667, 0.768, 7.634], [8.402, 10.119, 10.21], [7.069, 2.343, 10.871], [5.792, 2.483, 11.839], [6.628, 7.547, 6.372], [4.338, 5.904, 9.446], [3.835, 0.04, 13.148], [4.065, 2.13, 9.834], [7.717, 7.766, 12.127], [4.367, 3.67, 6.089], [4.832, 8.204, 11.628], [9.89, 10.531, 10.612], [7.662, 6.188, 11.662], [8.554, 4.984, 11.092], [0.867, 7.675, 12.071], [2.022, 5.938, 5.921], [6.277, 7.185, 7.938], [8.104, 8.667, 10.825], [3.202, 4.806, 5.954], [3.911, 0.792, 6.624], [8.727, 9.536, 7.135], [6.522, 2.737, 9.362], [3.847, 7.892, 7.69], [0.647, 0.878, 11.161], [3.892, 2.138, 5.666], [4.679, 3.568, 7.678], [0.535, 7.675, 8.024], [0.061, 2.708, 6.215], [8.163, 3.426, 11.42], [7.195, 4.681, 5.716], [7.486, 8.92, 6.304], [1.434, 8.998, 8.268], [0.747, 5.16, 5.204], [8.264, 0.829, 13.271], [3.81, 9.864, 5.843], [0.128, 7.121, 9.489], [7.425, 0.792, 10.717], [6.182, 8.133, 12.486], [5.306, 0.085, 13.732], [7.202, 4.192, 7.254], [10.064, 4.243, 5.865], [8.374, 2.088, 15.574], [3.607, 5.621, 10.887], [5.148, 2.332, 8.606], [7.341, 6.294, 5.655], [0.371, 0.977, 8.47], [4.236, 2.514, 11.447], [1.898, 0.234, 10.269], [2.702, 7.331, 5.331], [9.688, 4.899, 7.317], [8.979, 2.593, 8.29], [5.714, 4.137, 5.238], [1.985, 5.682, 10.609], [3.731, 4.088, 11.417], [8.334, 5.008, 9.483], [9.943, 1.676, 7.339], [4.041, 6.78, 11.896], [5.21, 1.019, 7.62], [3.925, 9.476, 11.89], [10.462, 0.624, 23.804], [3.466, 4.496, 16.461], [10.55, 9.405, 20.187], [1.713, 3.017, 21.788], [3.465, 4.434, 22.269], [1.713, 1.772, 23.376], [8.718, 7.016, 23.379], [10.431, 5.626, 18.44], [6.965, 4.435, 22.268], [8.731, 2.88, 19.693], [3.445, 4.185, 20.115], [8.884, 8.275, 19.628], [1.578, 4.165, 18.237], [3.366, 0.565, 17.931], [1.952, 9.458, 17.865], [8.724, 8.266, 21.796], [6.947, 9.09, 19.925], [1.714, 5.545, 21.988], [10.465, 9.68, 22.282], [1.716, 8.266, 21.796], [1.625, 2.71, 19.666], [7.434, 7.215, 16.32], [10.468, 8.313, 23.758], [3.464, 8.314, 23.752], [8.714, 1.769, 23.374], [3.462, 3.067, 23.744], [10.512, 8.24, 15.518], [3.417, 5.454, 18.508], [10.463, 3.065, 23.749], [5.213, 0.296, 21.985], [3.405, 6.971, 19.945], [5.026, 9.748, 18.186], [8.263, 6.382, 18.951], [0.583, 0.615, 12.76], [5.035, 3.236, 16.398], [8.922, 6.956, 15.135], [5.216, 5.549, 21.981], [3.474, 1.763, 16.291], [6.962, 3.066, 23.74], [1.775, 6.601, 18.143], [3.462, 9.683, 22.278], [4.948, 8.334, 19.668], [3.469, 5.872, 23.797], [5.244, 4.339, 18.299], [8.716, 0.292, 21.99], [10.419, 4.268, 20.159], [7.017, 4.025, 20.177], [3.509, 1.724, 19.567], [3.464, 0.626, 23.8], [10.541, 6.853, 20.155], [1.712, 0.294, 21.991], [5.211, 3.022, 21.785], [6.964, 9.683, 22.277], [10.729, 0.242, 15.413], [6.966, 5.872, 23.796], [8.622, 5.197, 14.278], [8.72, 3.017, 21.788], [8.716, 5.545, 21.985], [10.599, 9.588, 17.047], [5.368, 2.866, 19.653], [5.212, 1.772, 23.37], [5.217, 7.018, 23.375], [10.465, 5.87, 23.801], [10.466, 4.432, 22.273], [8.8, 9.86, 18.107], [1.716, 7.017, 23.38], [6.921, 4.369, 16.48], [6.967, 8.314, 23.749], [3.344, 9.484, 20.134], [5.215, 8.271, 21.793], [6.962, 0.626, 23.798], [1.704, 8.142, 19.582], [7.211, 1.519, 19.496], [6.872, 0.122, 18.034], [2.698, 9.938, 14.085], [10.681, 3.183, 14.918], [10.248, 7.848, 18.127], [1.427, 3.632, 9.561], [0.667, 2.489, 10.971], [6.801, 5.924, 17.69], [10.13, 5.32, 11.318], [9.95, 5.657, 16.453], [1.792, 3.063, 16.38], [9.235, 3.716, 17.921], [3.43, 1.521, 12.416], [10.372, 1.757, 20.004], [6.768, 1.064, 14.583], [5.727, 2.721, 14.674], [9.839, 1.522, 14.223], [5.451, 1.784, 17.819], [8.862, 3.99, 15.863], [8.72, 8.0, 13.356], [0.84, 9.111, 13.72], [5.165, 6.862, 18.245], [6.937, -0.178, 16.102]]}, "notes_on_the_results": {"known_limit": "Where our DFT code holds a lanthanide's 4f shell in the core, it uses pslibrary's PAW files with an added f projector. That projector was set by agreement with VASP, so a repeat in VASP isn't wholly independent. "}, "run_times": ["melt and quench of 2 cells with the learned potential PET-MAD, 64 runs (167 atoms): 2,134 to 5,450 s each on 4 vCPUs (AMD EPYC, Intel Xeon).", "r²SCAN relaxation in our DFT code, 127 runs (167 atoms): 148 to 1,973 s each on 16 vCPUs (AMD EPYC, Intel Xeon).", "HSE06 single point in our DFT code, 4 runs (167 atoms): 492 to 807 s each on 16 vCPUs (AMD EPYC)."]}